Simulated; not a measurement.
{"formula": "Na2ZrSe3", "space_group": "C2/m", "property": "refractive index and optical absorption", "method": {"name": "r²SCAN by independent particles, moved to HSE06's gap, without excitons, local fields, phonons or spin–orbit coupling", "program": "dft", "known_error": "In our tests on 54 crystals with direct gaps over 1.2 eV, it missed the refractive index measured below the gap by 3% on average, while Abbe numbers were about a quarter too high, and absorption near the edge was often only half the measured."}, "notes": ["The onsets share the error of HSE06's gap. In our tests on 150 semiconductors to which it gave 1 to 4 eV, HSE06 missed the measured gap by 0.3 eV on average, and was up to about 1 eV too narrow in ionic ones.", "Coordinates of k are in the reciprocal axes of the conventional cell.", "The remaining notes are on the crystal's structure and ground state.", "The gap in r²SCAN is typically 20 to 30% too narrow, by our tests."], "structure": {"cell": {"a": 6.955, "b": 12.064, "c": 7.246, "beta": 108.9}, "sites": [["Na", "2a", 0, 0, 0], ["Na", "2d", 0, 0.5, 0.5], ["Na", "4g", 0, 0.3421, 0], ["Zr", "4h", 0, 0.1685, 0.5], ["Se", "4i", 0.2157, 0, 0.7239], ["Se", "8j", 0.2441, 0.18, 0.2748]], "relaxed_in": "r²SCAN", "starting_structure": "a measured one from the Crystallography Open Database"}, "values": {"refractive_index_at_long_wavelengths": 2.59, "electronic_permittivity": 6.69, "refractive_index_at_589_nm": 2.98, "refractive_index_at_589_nm_by_polarisation": {"perpendicular to the ab plane": 2.75, "along b": 3.06, "along a": 3.11}, "birefringence_at_long_wavelengths": 0.186, "birefringence_at_589_nm": 0.363, "abbe_number": null, "onset_of_direct_absorption_at_1_per_μm_eV": 2.55, "onset_above_band_gap_eV": 0.42, "onset_of_direct_absorption_at_10_per_μm_eV": 2.65, "direct_absorption_at_589_nm_per_μm": 0, "efficiency_of_an_ideal_solar_cell_0.5_μm_thick_by_direct_absorption_percent": 9.6}, "ground_state": {"method": "r²SCAN", "program": "dft", "energy_above_hull_meV_per_atom": 0, "magnetic_order": "none"}, "notes_on_the_results": {"notes": ["Every transition is moved up by 0.44 eV, which makes the least direct gap 2.29 eV, as in HSE06. The band gap in HSE06 is 2.12 eV, and without phonons nothing is absorbed between the two.", "The transition across r²SCAN's least direct gap, at the zone-boundary point k = (0, 1, 0), is forbidden or nearly so: its Kane energy 2|p|²/m is under 0.01 eV. The first transition at that point whose mean Kane energy is 1 eV or more lies 0.94 eV higher.", "The polarisations' onsets lie close together: their spread, from where one reaches 1 per μm to where all do, is 0.03 eV.", "Up to 9 eV, the mean ε₂, smoothed, has peaks of 8.4 at 2.8 eV, 11 at 3.4 eV, 9.4 at 5.4 eV and 5.4 at 8.1 eV.", "The mean index rises by 0.7555 from 656 to 486 nm, for an Abbe number of 2.6, which doesn't count, since the crystal absorbs at or near those wavelengths.", "Sunlight (AM1.5G) offers 12.0 mA/cm² above the band gap of 2.12 eV, of which a film 500 nm thick on a mirror, with no reflection at its front, absorbs 5.8. With only the radiative loss of a perfect absorber with that gap, a film's efficiency would be 9.6%.", "Spin–orbit coupling, which is left out, narrows the band gap by 0.13 eV, but hardly changes the least direct one."]}, "run_times": {"this_property": ["HSE06 single point with band energies (12 atoms, 36 k-points, bands at 5 k-points): 67 s on 16 vCPUs (AMD EPYC).", "r²SCAN single point with independent-particle optics, 2 runs (12 atoms, 4×4×4 k-mesh): 19 s (1 k-point for the optics, 31 empty bands) and 12 min (64 empty bands) on 4 vCPUs (AMD EPYC).", "Together these used 68 vCPU-minutes."]}}